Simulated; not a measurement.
{"material": "an amorphous solid of 80.0% TeO₂, 15.0% Li₂O, 5.0% Nb₂O₅ by moles", "nominal_atomic_percent": {"Li": 9.38, "Nb": 3.12, "O": 62.5, "Te": 25.0}, "how_its_cells_were_made": "The learned potential PET-MAD-S 1.6 cooled 6 melts of about 97 atoms (starting temperature 3300 to 3600 K) at 90 to 98 K/ps, with its pressure corrected to DFT's, to 45% of their starting temperature, and then to 300 K in a few ps. VASP, in r²SCAN+rVV10 without spin, then relaxed each glass's atoms and volume at 0 K. Springs kept the hot anions from pairing. So fast a quench leaves more disorder than a real glass has, and the composition may really crystallise or unmix.", "cell": "Number 5 of 6. One cell's values scatter about the glass's.", "atoms_in_the_cell": {"Li": 9, "Nb": 3, "O": 60, "Te": 24}, "structure": {"method": "A learned potential's quench, last relaxed in r²SCAN+rVV10 by our DFT code.", "cubic_cell_side_angstrom": 11.331, "positions_angstrom": {"Li": [[2.87, 3.29, 7.5], [1.29, 8.78, 9.88], [5.9, 7.83, 3.36], [6.91, 10.69, 7.9], [9.44, 7.61, 3.73], [3.03, 10.86, 0.17], [9.53, 4.28, 4.36], [7.47, 5.48, 5.34], [4.16, 2.5, 1.98]], "Nb": [[8.58, 10.55, 5.45], [1.37, 8.23, 1.94], [4.94, 8.45, 9.86]], "O": [[0.44, 6.92, 0.89], [3.04, 9.42, 1.7], [9.67, 10.44, 10.57], [3.64, 10.52, 6.1], [2.7, 6.84, 2.23], [9.83, 2.94, 7.72], [0.81, 4.7, 2.37], [8.16, 10.7, 3.51], [7.74, 7.96, 3.02], [1.5, 1.49, 4.6], [1.31, 6.97, 9.24], [10.65, 11.28, 4.86], [9.35, 6.2, 5.01], [5.58, 7.43, 8.18], [9.13, 10.3, 7.47], [6.13, 2.61, 10.96], [9.49, 3.95, 2.33], [6.1, 4.59, 8.55], [10.25, 4.88, 0.14], [7.25, 0.66, 9.22], [4.54, 0.7, 10.28], [1.28, 0.59, 0.13], [11.08, 5.34, 6.97], [4.02, 6.46, 10.0], [8.35, 5.32, 7.34], [6.06, 9.85, 10.55], [0.36, 7.82, 3.47], [0.74, 10.13, 2.82], [4.0, 3.89, 6.07], [6.95, 9.98, 6.0], [4.17, 0.56, 1.8], [2.38, 4.41, 9.02], [2.82, 3.36, 3.35], [3.58, 1.55, 7.58], [0.31, 7.73, 6.47], [11.14, 3.29, 4.49], [3.33, 9.08, 10.26], [5.49, 6.24, 2.38], [2.06, 6.33, 4.94], [5.84, 6.09, 5.89], [3.43, 3.04, 0.21], [7.88, 3.72, 5.03], [0.29, 9.8, 8.73], [1.15, 0.26, 6.86], [0.72, 2.1, 9.31], [5.01, 9.81, 8.19], [6.07, 7.47, 11.27], [5.68, 9.66, 2.72], [10.25, 2.13, 0.09], [9.83, 8.99, 4.96], [8.43, 1.09, 5.58], [9.69, 9.16, 1.69], [3.02, 8.15, 7.08], [0.71, 9.37, 0.36], [8.57, 4.09, 9.79], [1.09, 3.16, 6.97], [5.38, 2.99, 3.6], [7.72, 5.38, 0.86], [5.94, 1.77, 5.73], [4.18, 7.89, 4.23]], "Te": [[3.99, 10.46, 2.96], [2.81, 11.22, 7.74], [7.21, 2.16, 4.34], [10.31, 11.04, 8.79], [4.76, 8.93, 6.5], [8.75, 3.62, 0.47], [5.87, 5.74, 0.63], [1.04, 2.83, 3.11], [5.0, 5.68, 7.48], [4.47, 2.66, 10.06], [0.32, 9.59, 4.66], [0.8, 2.36, 11.19], [4.17, 2.39, 5.0], [0.05, 3.85, 8.4], [7.95, 3.61, 8.08], [2.28, 5.8, 10.32], [6.44, 0.4, 10.84], [10.73, 10.6, 0.92], [3.64, 6.17, 3.75], [10.58, 5.66, 1.88], [7.72, 9.52, 2.07], [1.8, 6.63, 6.81], [9.76, 6.7, 6.74], [0.08, 1.65, 5.86]]}}, "density": {"method": "The volume that VASP's r²SCAN+rVV10 gave after the learned potential's quench.", "known_error": "It was 4% from the measured density (root mean square) in 45 oxide glasses and dense films.", "g_per_cm3": 4.98}, "thermal_conductivity": {"method": "Calculated by the harmonic theory of Allen and Feldman, in r²SCAN+rVV10 without spin, by our plane-wave PAW DFT code. That relaxed the cell's atoms again at its volume, to 0.003 eV/Å, and found its force constants by perturbation theory, at 500 eV and Γ. They were interpolated to 4×4×4 wavevectors, with the long-ranged forces of the Born charges. A mode's diffusivity sums its couplings to the others by the heat flux, and we gave that sum's delta function a Gaussian's standard deviation of 1 meV, which is four spacings of the lower half of the modes. The modes have Bose–Einstein statistics, and the structure is frozen at every temperature. Anharmonicity, the long free paths of sound waves, any electrons' heat and a film's interfaces are left out.", "known_error": "It usually reads low, and it failed its check on films. For about 55 bulk oxide glasses at room temperature, it gave a median 0.8 of the measured value, and 0.65 to 1.1 for eight in ten. About a quarter of those were measured as diffusivities, which we multiplied by our own heat capacities. For 19 oxide and nitride films the median was 0.8 too, but that range was 0.5 to 1.6, and it predicted the changes between one laboratory's films no better than assuming none. In–Zn and In–Ga–Zn oxides read 0.45 to 0.75, and no oxide of Hf or Zr could be checked. Other temperatures are nearly unchecked, and the cold values can be much lower still, as Si₃N₄'s was at 100 K.", "cautions": ["Some of these results are doubtful; see the notes after them."], "at_300_k_w_per_m_k": 0.529, "along_x_y_and_z_at_300_k_w_per_m_k": [0.58, 0.508, 0.498], "by_temperature_w_per_m_k": {"100 K": 0.303, "150 K": 0.389, "200 K": 0.451, "250 K": 0.496, "300 K": 0.529, "400 K": 0.571, "500 K": 0.594, "600 K": 0.609}, "notes_on_the_results": {"cautions": ["In this cell, some interpolated modes away from Γ are imaginary, and are left out."]}}, "dielectric_response": {"method": "Perturbation theory in r²SCAN+rVV10 by our DFT code, on a shifted 2×2×2 mesh, with the ions' part from the harmonic modes at Γ. One soft mode can dominate that part in a cell.", "known_error": "These weren't themselves checked against measurements. In 356 oxide cells both constants were a median 2% above those of a method in VASP, whose static constant erred by about 25% against measured oxides. That one was 1.6 to 1.8 times too high for five of nine films with much La or Zr, and only 0.4 to 0.6 of the four highest measured constants, those of Nb₂O₅, SrTa₂O₆, LaLuO₃ and a bismuth borate.", "electronic_dielectric_constant": 4.2, "static_dielectric_constant": 19.5, "mean_born_charges_e": {"Li": 1.16, "Nb": 5.83, "O": -2.11, "Te": 4.11}}, "run_times": ["r²SCAN+rVV10 relaxation, perturbation theory with a field and Allen–Feldman sums in our DFT code (96 atoms): 695 s on 16 vCPUs (AMD EPYC)."]}